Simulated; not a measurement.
{"material": "amorphous B₀.₆Si₀.₄O₁.₇ on monolayer MoS₂", "family": "amorphous insulators on monolayer channels", "design": {"channel": "MoS2", "host": "B", "guest": "Si", "share": 0.4, "nitrogen": 0}, "what": "one cell of amorphous B₀.₆Si₀.₄O₁.₇", "formula": "B28O80Si19", "method": "Quenched from the melt with the learned potential PET-MAD, which also gave the vibrations, and relaxed with its cell in r²SCAN (our DFT code). The gap with vibrations is from one snapshot, so its difference from the gap at rest is noisy. A gap is at Γ. It passes over one filled level for every 20 anions, and up to as many empty ones that are spread over fewer than ten atoms. The optical permittivity is from r²SCAN in VASP.", "check_against_measurements": {"summary": "This method failed its check, against 20 barriers for holes by photoemission on MoS₂ and WS₂ of one or more layers. A change of insulator was 1.31 eV off (root mean square), where 0.5 was allowed and predicting no change gives 1.28. The values were 1.0 eV off, and the worst, one each of TiO₂ and ZnO, 2.5 eV. Three changes of channel on silica were 0.95 eV off, against 0.57. Six conduction edges by internal photoemission were from 0.4 eV too low to 1.4 eV too high. These figures are from before hydrogen was tethered to the anions in the melt. The channel's gap, which the barrier for electrons subtracts, is unchecked, as are the density, the permittivity and the bonds.", "properties": {}}, "caveats": ["By our own rule, a cell is partly crystallised if its cations' strongest Bragg peak is over half a perfect crystal's. Glassy ones have 0.15 to 0.4 of it, and some lie between.", "The hybrid's gaps of these glasses can miss those of real films by about 2 eV either way. Silica's is 9.9 eV against a measured 8.9 (Afanas'ev and Stesmans, 2000)."], "quench_ps": 13.8, "partly_crystallised": false, "density_g_cm3": 1.814, "optical_permittivity_zz": 2.012, "gap_ev": {"r2scan": 6.498, "hse06": 7.564, "dielectric_dependent_pbe0": 10.831, "dielectric_dependent_pbe0_with_vibrations": 10.527}, "cations": {"B": {"anions_around": 3.0, "median_bond_angstrom": 1.367}, "Si": {"anions_around": 4.0, "median_bond_angstrom": 1.616}}, "largest_force_left_ev_angstrom": 0.048, "structure_from_learned_potential": {"lattice_angstrom": [[12.334, 0.0, 0.0], [0.0, 12.334, 0.0], [0.0, 0.0, 12.334]], "sites_fractional": [["O", 0.8569, 0.8288, 0.0046], ["Si", 0.0887, 0.2699, 0.9893], ["O", 0.6867, 0.4807, 0.4686], ["B", 0.8895, 0.9298, 0.0366], ["O", 0.3416, 0.3169, 0.8685], ["O", 0.7099, 0.1776, 0.6547], ["O", 0.3073, 0.8163, 0.081], ["O", 0.167, 0.737, 0.4585], ["B", 0.8278, 0.0697, 0.1644], ["B", 0.4493, 0.0619, 0.548], ["O", 0.7136, 0.3469, 0.7454], ["O", 0.1605, 0.9899, 0.9401], ["O", 0.8981, 0.6419, 0.9], ["O", 0.3105, 0.3846, 0.4334], ["Si", 0.5638, 0.9777, 0.9238], ["O", 0.1291, 0.6263, 0.2273], ["B", 0.5416, 0.2928, 0.0785], ["O", 0.0393, 0.1038, 0.8012], ["B", 0.8922, 0.7347, 0.3234], ["B", 0.0159, 0.2811, 0.63], ["B", 0.3558, 0.35, 0.3385], ["Si", 0.6883, 0.7984, 0.3685], ["Si", 0.6321, 0.7724, 0.803], ["Si", 0.8973, 0.7049, 0.0157], ["B", 0.3711, 0.7141, 0.3267], ["B", 0.3868, 0.3761, 0.1505], ["O", 0.6416, 0.0606, 0.9878], ["B", 0.8264, 0.6414, 0.8151], ["O", 0.7256, 0.8407, 0.4868], ["B", 0.6011, 0.4908, 0.929], ["O", 0.3898, 0.9703, 0.5259], ["O", 0.2136, 0.4891, 0.5586], ["O", 0.2407, 0.4385, 0.7639], ["O", 0.0461, 0.501, 0.6891], ["B", 0.2662, 0.7731, 0.4922], ["O", 0.8074, 0.0932, 0.2708], ["O", 0.02, 0.7159, 0.0635], ["O", 0.8372, 0.2673, 0.3958], ["O", 0.5982, 0.8756, 0.3093], ["B", 0.2078, 0.5929, 0.2971], ["O", 0.6393, 0.8825, 0.8744], ["O", 0.9062, 0.629, 0.2943], ["O", 0.854, 0.5947, 0.7174], ["O", 0.734, 0.2314, 0.8992], ["B", 0.7051, 0.3281, 0.8531], ["B", 0.4479, 0.0213, 0.7341], ["Si", 0.1576, 0.4362, 0.6638], ["Si", 0.3775, 0.9277, 0.0915], ["O", 0.7974, 0.3294, 0.5759], ["Si", 0.5284, 0.2278, 0.409], ["O", 0.4063, 0.6681, 0.0052], ["O", 0.4237, 0.2626, 0.3399], ["O", 0.9752, 0.2849, 0.5271], ["O", 0.9545, 0.2509, 0.7177], ["O", 0.3838, 0.931, 0.7146], ["O", 0.4406, 0.9353, 0.2087], ["O", 0.4991, 0.1154, 0.4673], ["O", 0.9718, 0.7857, 0.3808], ["O", 0.4871, 0.2722, 0.983], ["Si", 0.0393, 0.7536, 0.4878], ["O", 0.2949, 0.0307, 0.0729], ["Si", 0.1098, 0.6272, 0.098], ["B", 0.7247, 0.0918, 0.5868], ["Si", 0.9759, 0.6081, 0.6678], ["O", 0.6379, 0.6773, 0.3807], ["O", 0.0331, 0.8545, 0.5733], ["O", 0.9836, 0.2471, 0.9115], ["O", 0.222, 0.6498, 0.0354], ["B", 0.8679, 0.2936, 0.4992], ["O", 0.0237, 0.7135, 0.7298], ["O", 0.8249, 0.6332, 0.0978], ["O", 0.0638, 0.5092, 0.0646], ["O", 0.519, 0.7128, 0.833], ["O", 0.0275, 0.9041, 0.7899], ["O", 0.7254, 0.5244, 0.2535], ["Si", 0.6522, 0.5506, 0.3584], ["O", 0.2812, 0.825, 0.5895], ["O", 0.0374, 0.3245, 0.0971], ["O", 0.4642, 0.0949, 0.6526], ["B", 0.7411, 0.2835, 0.6582], ["B", 0.9917, 0.2025, 0.811], ["O", 0.9832, 0.6445, 0.5399], ["O", 0.4981, 0.0398, 0.8292], ["B", 0.5922, 0.4232, 0.4501], ["O", 0.7119, 0.9939, 0.6356], ["O", 0.8507, 0.8394, 0.6735], ["O", 0.7512, 0.0954, 0.479], ["O", 0.4742, 0.9261, 0.0037], ["O", 0.6111, 0.5845, 0.9916], ["B", 0.3889, 0.3214, 0.9667], ["B", 0.2058, 0.0619, 0.0122], ["O", 0.355, 0.757, 0.4283], ["Si", 0.9821, 0.8326, 0.6927], ["O", 0.8141, 0.1434, 0.0825], ["B", 0.0042, 0.4293, 0.1133], ["B", 0.3518, 0.9074, 0.6102], ["B", 0.2368, 0.4646, 0.4535], ["O", 0.1828, 0.5186, 0.3736], ["O", 0.9505, 0.994, 0.9696], ["O", 0.1622, 0.1647, 0.0234], ["Si", 0.0439, 0.9973, 0.8777], ["B", 0.4978, 0.8566, 0.2639], ["O", 0.6757, 0.4122, 0.9212], ["O", 0.4997, 0.4988, 0.877], ["B", 0.312, 0.7128, 0.0417], ["O", 0.3109, 0.6333, 0.2836], ["O", 0.4547, 0.7538, 0.2667], ["O", 0.6354, 0.2048, 0.336], ["O", 0.337, 0.373, 0.0517], ["O", 0.3269, 0.395, 0.2412], ["B", 0.2456, 0.3695, 0.8502], ["Si", 0.7575, 0.1662, 0.3671], ["O", 0.4957, 0.3554, 0.1573], ["O", 0.5611, 0.3266, 0.4923], ["O", 0.1579, 0.3524, 0.9143], ["Si", 0.8419, 0.558, 0.2031], ["O", 0.6395, 0.2488, 0.095], ["O", 0.86, 0.967, 0.1371], ["Si", 0.7072, 0.1717, 0.0131], ["Si", 0.4992, 0.6245, 0.9277], ["Si", 0.7353, 0.8674, 0.6143], ["O", 0.5383, 0.4774, 0.3646], ["O", 0.1221, 0.3107, 0.6445], ["O", 0.729, 0.6901, 0.8304], ["O", 0.7982, 0.7889, 0.2972], ["O", 0.6389, 0.8021, 0.6755], ["O", 0.914, 0.4512, 0.1744]]}, "structure_after_r2scan": {"lattice_angstrom": [[12.341, 0.594, -0.43], [0.594, 12.936, -0.18], [-0.43, -0.18, 12.179]], "sites_fractional": [["O", 0.8625, 0.814, 0.0171], ["Si", 0.1243, 0.2909, 0.9609], ["O", 0.6942, 0.4537, 0.4301], ["B", 0.894, 0.9065, 0.0592], ["O", 0.3636, 0.3192, 0.8434], ["O", 0.7007, 0.1406, 0.683], ["O", 0.3158, 0.8249, 0.0492], ["O", 0.1686, 0.7794, 0.4709], ["B", 0.8262, 0.0381, 0.1911], ["B", 0.4357, 0.1254, 0.5752], ["O", 0.6888, 0.3088, 0.7688], ["O", 0.1359, 0.0258, 0.945], ["O", 0.9308, 0.6462, 0.8932], ["O", 0.2599, 0.356, 0.4017], ["Si", 0.5746, 0.9603, 0.9322], ["O", 0.1938, 0.6618, 0.2291], ["B", 0.5363, 0.2585, 0.0855], ["O", 0.9398, 0.1106, 0.8556], ["B", 0.9032, 0.744, 0.3203], ["B", 0.9577, 0.2998, 0.6426], ["B", 0.3196, 0.3252, 0.3149], ["Si", 0.6925, 0.7772, 0.3693], ["Si", 0.6407, 0.7544, 0.8011], ["Si", 0.9238, 0.6985, 0.0157], ["B", 0.372, 0.7299, 0.3591], ["B", 0.3797, 0.3581, 0.1387], ["O", 0.6654, 0.0267, 0.9957], ["B", 0.8516, 0.6488, 0.8088], ["O", 0.7289, 0.8202, 0.4907], ["B", 0.606, 0.4721, 0.9387], ["O", 0.3675, 0.0533, 0.5313], ["O", 0.1412, 0.4513, 0.5154], ["O", 0.2464, 0.3983, 0.7063], ["O", 0.082, 0.5421, 0.6958], ["B", 0.2575, 0.8346, 0.4898], ["O", 0.7915, 0.0587, 0.294], ["O", 0.0461, 0.7132, 0.0674], ["O", 0.7885, 0.2387, 0.4066], ["O", 0.5899, 0.8491, 0.3125], ["B", 0.2379, 0.607, 0.3185], ["O", 0.6366, 0.859, 0.8766], ["O", 0.9475, 0.6483, 0.2876], ["O", 0.8785, 0.623, 0.7032], ["O", 0.7293, 0.2036, 0.9265], ["B", 0.6914, 0.2955, 0.8792], ["B", 0.4512, 0.0436, 0.7456], ["Si", 0.1295, 0.4328, 0.6432], ["Si", 0.3823, 0.9253, 0.0811], ["O", 0.7216, 0.2892, 0.5814], ["Si", 0.5036, 0.232, 0.395], ["O", 0.4334, 0.6786, 0.9973], ["O", 0.3879, 0.2357, 0.3237], ["O", 0.9023, 0.3149, 0.5432], ["O", 0.9217, 0.2338, 0.7164], ["O", 0.3847, 0.9696, 0.7043], ["O", 0.4291, 0.9173, 0.2093], ["O", 0.4849, 0.1902, 0.5149], ["O", 0.967, 0.808, 0.3806], ["O", 0.4931, 0.2554, 0.9785], ["Si", 0.0404, 0.7855, 0.4932], ["O", 0.3023, 0.0304, 0.0561], ["Si", 0.1542, 0.6387, 0.1026], ["B", 0.7017, 0.066, 0.6017], ["Si", 0.0006, 0.6424, 0.6683], ["O", 0.6637, 0.658, 0.3771], ["O", 0.0137, 0.8796, 0.5814], ["O", 0.0129, 0.268, 0.8917], ["O", 0.2521, 0.658, 0.0271], ["B", 0.802, 0.2833, 0.5098], ["O", 0.0325, 0.7446, 0.7386], ["O", 0.8634, 0.6212, 0.0874], ["O", 0.1267, 0.5201, 0.0829], ["O", 0.5383, 0.6901, 0.8221], ["O", 0.0156, 0.9337, 0.7949], ["O", 0.7867, 0.5268, 0.253], ["Si", 0.6874, 0.5409, 0.3317], ["O", 0.2603, 0.9137, 0.5653], ["O", 0.0875, 0.3474, 0.0736], ["O", 0.4612, 0.1292, 0.6861], ["B", 0.7066, 0.2452, 0.6785], ["B", 0.9598, 0.205, 0.821], ["O", 0.0051, 0.6771, 0.5409], ["O", 0.5065, 0.0344, 0.844], ["B", 0.5975, 0.4228, 0.3766], ["O", 0.6656, 0.974, 0.6293], ["O", 0.8413, 0.8538, 0.6853], ["O", 0.7377, 0.0729, 0.4992], ["O", 0.4901, 0.9234, 0.0141], ["O", 0.6317, 0.5655, 0.99], ["B", 0.4, 0.3173, 0.9502], ["B", 0.2135, 0.0806, 0.9987], ["O", 0.3476, 0.8109, 0.4314], ["Si", 0.9734, 0.8567, 0.7013], ["O", 0.8193, 0.1127, 0.1119], ["B", 0.0654, 0.4458, 0.1143], ["B", 0.3382, 0.9782, 0.5985], ["B", 0.1979, 0.4465, 0.424], ["O", 0.1869, 0.5282, 0.3553], ["O", 0.9551, 0.9642, 0.0015], ["O", 0.2051, 0.1872, 0.9936], ["Si", 0.0119, 0.0091, 0.9016], ["B", 0.4863, 0.8393, 0.2684], ["O", 0.6669, 0.3806, 0.9469], ["O", 0.5037, 0.4942, 0.8815], ["B", 0.3332, 0.7214, 0.0251], ["O", 0.3323, 0.6358, 0.37], ["O", 0.4407, 0.7467, 0.2808], ["O", 0.6011, 0.1577, 0.3444], ["O", 0.3445, 0.3725, 0.0311], ["O", 0.31, 0.3807, 0.22], ["B", 0.2618, 0.3611, 0.81], ["Si", 0.7293, 0.1325, 0.3831], ["O", 0.4839, 0.3163, 0.1643], ["O", 0.5376, 0.3498, 0.4093], ["O", 0.1784, 0.3625, 0.8776], ["Si", 0.8938, 0.5642, 0.203], ["O", 0.6298, 0.202, 0.1139], ["O", 0.8644, 0.9392, 0.1622], ["Si", 0.7108, 0.1371, 0.0321], ["Si", 0.5185, 0.6165, 0.9221], ["Si", 0.7221, 0.8571, 0.6175], ["O", 0.5752, 0.4874, 0.2859], ["O", 0.052, 0.3435, 0.6655], ["O", 0.7482, 0.6791, 0.834], ["O", 0.7954, 0.7746, 0.2947], ["O", 0.6434, 0.7841, 0.6738], ["O", 0.9819, 0.4658, 0.1829]]}, "run_times": ["r²SCAN and HSE06 on the channel in our DFT code, 2 runs (3 to 12 atoms): 8 to 30 s each on 16 vCPUs (AMD EPYC, Intel Xeon).", "melt, quench and vibrations of the glass with PET-MAD, 6 runs (127 atoms): 986 to 2,256 s each on 4 vCPUs (AMD EPYC, Intel Xeon).", "r²SCAN relaxation of the glass in our DFT code, 6 runs (127 atoms): 187 to 671 s each on 16 vCPUs (AMD EPYC).", "levels of the glass in our DFT code, once with HSE06 and twice with dielectric-dependent PBE0, 6 runs (127 atoms): 265 to 367 s each on 16 vCPUs (AMD EPYC, Intel Xeon).", "melt and quench of the film with PET-MAD, 16 runs (147 atoms): 2,147 to 4,354 s each on 4 vCPUs (AMD EPYC).", "relaxation of the sheet on the film with PET-MAD and D3, 16 runs (183 atoms): 515 to 844 s each on 4 vCPUs (AMD EPYC).", "r²SCAN+rVV10 relaxation of the stack in our DFT code, 16 runs (183 atoms): 61 to 147 s each on 16 vCPUs (AMD EPYC, Intel Xeon)."]}